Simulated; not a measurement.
{"series": "Ions by the loss of Br from SiMeBrₙ, in the gas", "what_changes": "the number of Br ligands, n", "about": "These values are gathered from the members' own records, and the series may have further members that aren't given here. A pair of members is compared in the methods that have both. The methods disagree on it if two put it in opposite orders, each by more than any stated margin, and it's otherwise too close to tell if one is within that margin. Signs are counted likewise. A percentage is null where the mean size is within the margin. Agreement between methods doesn't show that they're right.", "quantities": [{"quantity": "the threshold at 0 K of dissociative attachment, with the electron on what is lost, in eV", "methods_and_checks": ["A threshold is the least energy that an electron has to bring for the parts at rest, with no barrier or resonance calculated, and a negative one means that the step gives out energy. Single points in PySCF, in a triple-zeta basis with diffuse functions (quadruple zeta for CCSD(T)), on ωB97X-D3(BJ) structures, with a shared spin–orbit shift and, unless the value is vertical, zero-point energy. A member may never have been made. Each ion has the lowest form that any start reached. Other isomers weren't searched for, and may lie lower. Thresholds of attachment aren't checked against measurements."], "members": [{"member": "e⁻ + SiMeBr → SiMe + Br⁻", "ωB97M-V": 0.63, "PBE0-D3(BJ)": 0.58, "r²SCAN-D4": 0.54, "B2GP-PLYP-D3(BJ)": 0.58, "CCSD(T)": 0.54}, {"member": "e⁻ + SiMeBr2 → SiMeBr + Br⁻", "ωB97M-V": -0.75, "PBE0-D3(BJ)": -0.4, "r²SCAN-D4": -0.33, "B2GP-PLYP-D3(BJ)": -0.54, "CCSD(T)": -0.68}, {"member": "e⁻ + SiMeBr3 → SiMeBr2 + Br⁻", "ωB97M-V": 0.73, "PBE0-D3(BJ)": 0.62, "r²SCAN-D4": 0.53, "B2GP-PLYP-D3(BJ)": 0.68, "CCSD(T)": 0.68}], "agreement": {"margin": 0.05, "all methods": {"on_each_member's_sign": {"agree": 3, "disagree": 0}, "on_each_pair's_order": {"agree": 2, "disagree": 0, "too_close_to_tell": 1}}, "PBE0-D3(BJ) against ωB97M-V": {"on_each_member's_sign": {"agree": 3, "disagree": 0}, "on_each_pair's_order": {"agree": 2, "disagree": 0, "too_close_to_tell": 1}, "mean_difference": 0.0633, "mean_absolute_difference_as_percent_of_the_mean_size": 24.2, "mean_absolute_difference_in_changes_between_members_as_percent_of_their_mean_size": 31.1}, "r²SCAN-D4 against ωB97M-V": {"on_each_member's_sign": {"agree": 3, "disagree": 0}, "on_each_pair's_order": {"agree": 2, "disagree": 0, "too_close_to_tell": 1}, "mean_difference": 0.0433, "mean_absolute_difference_as_percent_of_the_mean_size": 33.6, "mean_absolute_difference_in_changes_between_members_as_percent_of_their_mean_size": 41.9}, "B2GP-PLYP-D3(BJ) against ωB97M-V": {"on_each_member's_sign": {"agree": 3, "disagree": 0}, "on_each_pair's_order": {"agree": 3, "disagree": 0}, "mean_difference": 0.0367, "mean_absolute_difference_as_percent_of_the_mean_size": 14.7, "mean_absolute_difference_in_changes_between_members_as_percent_of_their_mean_size": 17.6}, "CCSD(T) against ωB97M-V": {"on_each_member's_sign": {"agree": 3, "disagree": 0}, "on_each_pair's_order": {"agree": 3, "disagree": 0}, "mean_difference": -0.0233, "mean_absolute_difference_as_percent_of_the_mean_size": 10.0, "mean_absolute_difference_in_changes_between_members_as_percent_of_their_mean_size": 10.8}}}, {"quantity": "the threshold at 0 K of dissociative ionisation, in eV", "methods_and_checks": ["A threshold is the least energy that an electron has to bring for the parts at rest, with no barrier or resonance calculated, and a negative one means that the step gives out energy. Single points in PySCF, in a triple-zeta basis with diffuse functions (quadruple zeta for CCSD(T)), on ωB97X-D3(BJ) structures, with a shared spin–orbit shift and, unless the value is vertical, zero-point energy. A member may never have been made. Each ion has the lowest form that any start reached. Other isomers weren't searched for, and may lie lower. The check that follows covers only the members that are marked as within it. On 16 measured thresholds of dissociative ionisation (of halomethanes, three hydrides and three carbonyls), ωB97M-V is off by a mean of 0.25 eV (2.1%), which passes the limit of 3% that was set beforehand, as do its trends."], "members": [{"member": "e⁻ + SiMeBr → SiMe⁺ + Br + 2 e⁻", "ωB97M-V": 10.65, "PBE0-D3(BJ)": 10.94, "r²SCAN-D4": 11.03, "B2GP-PLYP-D3(BJ)": 10.76, "CCSD(T)": 10.82}, {"member": "e⁻ + SiMeBr2 → SiMeBr⁺ + Br + 2 e⁻", "ωB97M-V": 10.95, "PBE0-D3(BJ)": 11.16, "r²SCAN-D4": 11.19, "B2GP-PLYP-D3(BJ)": 11.05, "CCSD(T)": 11.1}, {"member": "e⁻ + SiMeBr3 → SiMeBr2⁺ + Br + 2 e⁻", "ωB97M-V": 11.0, "PBE0-D3(BJ)": 11.08, "r²SCAN-D4": 11.1, "B2GP-PLYP-D3(BJ)": 11.02, "CCSD(T)": 11.08}], "agreement": {"margin": 0.05, "all methods": {"on_each_member's_sign": {"agree": 3, "disagree": 0}, "on_each_pair's_order": {"agree": 2, "disagree": 0, "too_close_to_tell": 1}}, "PBE0-D3(BJ) against ωB97M-V": {"on_each_member's_sign": {"agree": 3, "disagree": 0}, "on_each_pair's_order": {"agree": 2, "disagree": 0, "too_close_to_tell": 1}, "mean_difference": 0.193, "mean_absolute_difference_as_percent_of_the_mean_size": 1.8, "mean_absolute_difference_in_changes_between_members_as_percent_of_their_mean_size": 60.0}, "r²SCAN-D4 against ωB97M-V": {"on_each_member's_sign": {"agree": 3, "disagree": 0}, "on_each_pair's_order": {"agree": 2, "disagree": 0, "too_close_to_tell": 1}, "mean_difference": 0.24, "mean_absolute_difference_as_percent_of_the_mean_size": 2.2, "mean_absolute_difference_in_changes_between_members_as_percent_of_their_mean_size": 80.0}, "B2GP-PLYP-D3(BJ) against ωB97M-V": {"on_each_member's_sign": {"agree": 3, "disagree": 0}, "on_each_pair's_order": {"agree": 2, "disagree": 0, "too_close_to_tell": 1}, "mean_difference": 0.0767, "mean_absolute_difference_as_percent_of_the_mean_size": 0.7, "mean_absolute_difference_in_changes_between_members_as_percent_of_their_mean_size": 25.7}, "CCSD(T) against ωB97M-V": {"on_each_member's_sign": {"agree": 3, "disagree": 0}, "on_each_pair's_order": {"agree": 2, "disagree": 0, "too_close_to_tell": 1}, "mean_difference": 0.133, "mean_absolute_difference_as_percent_of_the_mean_size": 1.2, "mean_absolute_difference_in_changes_between_members_as_percent_of_their_mean_size": 25.7}}}, {"quantity": "the threshold at 0 K of dissociative attachment, with the electron on what remains, in eV", "methods_and_checks": ["A threshold is the least energy that an electron has to bring for the parts at rest, with no barrier or resonance calculated, and a negative one means that the step gives out energy. Single points in PySCF, in a triple-zeta basis with diffuse functions (quadruple zeta for CCSD(T)), on ωB97X-D3(BJ) structures, with a shared spin–orbit shift and, unless the value is vertical, zero-point energy. A member may never have been made. Each ion has the lowest form that any start reached. Other isomers weren't searched for, and may lie lower. Thresholds of attachment aren't checked against measurements."], "members": [{"member": "e⁻ + SiMeBr → SiMe⁻ + Br", "ωB97M-V": 3.16, "PBE0-D3(BJ)": 2.94, "r²SCAN-D4": 2.86, "B2GP-PLYP-D3(BJ)": 3.06, "CCSD(T)": 2.97}, {"member": "e⁻ + SiMeBr2 → SiMeBr⁻ + Br", "ωB97M-V": 1.6, "PBE0-D3(BJ)": 1.77, "r²SCAN-D4": 1.84, "B2GP-PLYP-D3(BJ)": 1.73, "CCSD(T)": 1.59}, {"member": "e⁻ + SiMeBr3 → SiMeBr2⁻ + Br", "ωB97M-V": 1.46, "PBE0-D3(BJ)": 1.62, "r²SCAN-D4": 1.68, "B2GP-PLYP-D3(BJ)": 1.58, "CCSD(T)": 1.5}], "agreement": {"margin": 0.05, "all methods": {"on_each_member's_sign": {"agree": 3, "disagree": 0}, "on_each_pair's_order": {"agree": 3, "disagree": 0}}, "PBE0-D3(BJ) against ωB97M-V": {"on_each_member's_sign": {"agree": 3, "disagree": 0}, "on_each_pair's_order": {"agree": 3, "disagree": 0}, "mean_difference": 0.0367, "mean_absolute_difference_as_percent_of_the_mean_size": 8.8, "mean_absolute_difference_in_changes_between_members_as_percent_of_their_mean_size": 22.9}, "r²SCAN-D4 against ωB97M-V": {"on_each_member's_sign": {"agree": 3, "disagree": 0}, "on_each_pair's_order": {"agree": 3, "disagree": 0}, "mean_difference": 0.0533, "mean_absolute_difference_as_percent_of_the_mean_size": 12.2, "mean_absolute_difference_in_changes_between_members_as_percent_of_their_mean_size": 31.8}, "B2GP-PLYP-D3(BJ) against ωB97M-V": {"on_each_member's_sign": {"agree": 3, "disagree": 0}, "on_each_pair's_order": {"agree": 3, "disagree": 0}, "mean_difference": 0.05, "mean_absolute_difference_as_percent_of_the_mean_size": 5.6, "mean_absolute_difference_in_changes_between_members_as_percent_of_their_mean_size": 13.5}, "CCSD(T) against ωB97M-V": {"on_each_member's_sign": {"agree": 3, "disagree": 0}, "on_each_pair's_order": {"agree": 3, "disagree": 0}, "mean_difference": -0.0533, "mean_absolute_difference_as_percent_of_the_mean_size": 3.9, "mean_absolute_difference_in_changes_between_members_as_percent_of_their_mean_size": 13.5}}}]}